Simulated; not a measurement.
{"step": "Al(C2H5)2(MeCp)* → Al(C2H5)2* + (MeCp)*", "abbreviations": {"MeCp": "methylcyclopentadienyl, C6H7"}, "face": "D0₂₃-ZrAl₃(110)", "about": "Part of a network of reactions for the thermal atomic layer deposition of ZrAl3 on itself. The slab was cut from the crystal at rev-vdW-DF2's lattice (a = 4.007, c = 17.296 Å), and is 8.6 Å thick, with its lowest 57% of atoms held and Al outermost. In rev-vdW-DF2 it had the lowest surface energy of 26 endings of 5 low-index faces that aren't polar, each in its smallest cell, at chemical potentials midway between those of the film's equilibria with its two neighbouring solids. In rev-vdW-DF2's tests of this slab with Cl, CO and an adatom, a finer k-mesh than the energies' moved an energy of adsorption by up to 0.03 eV (1.9%), a wider cell (where the site was the same) by 0.01 eV (0.7%), and more held layers by 0.05 eV (3.6%), where the percentages are of those energies' mean size. The film is taken to be this form of the crystal, though it may grow in another, or be amorphous.", "method": "Plane-wave PAW DFT in our DFT code. rev-vdW-DF2 made the structures and vibrations, from starts that learned potentials proposed, and r²SCAN+rVV10, optB88-vdW and RPBE are single points on those structures. optB88-vdW is close kin to rev-vdW-DF2, so their agreement shows little, and RPBE has no dispersion, so it binds large fragments too weakly. A star marks what is adsorbed. Each fragment is alone in its cell on a clean face, where a film that grows is crowded and rough. Energies are electronic, with no zero-point energy unless they say so. The slab is Al110Zr30, with its lowest 80 atoms held, in a cell of 2.45 nm² by 27.5 Å, with a dipole correction. Its k-mesh is 2×2 shifted for structures and 2×2 shifted for energies, which are extrapolated from a Gaussian smearing of 0.2 eV. Each energy had a search for lower electronic states. rev-vdW-DF2's also tested for a magnet, and the other methods have spin only where it found one. Wavenumbers are with the slab held still, so by the reduced mass the stretch of a bond to one of its atoms is too low, by up to about half where that atom is much the lighter. Reactants and products are each at their lowest found, and apart, from runs that aren't among those timed here. Free molecules and solids were relaxed in rev-vdW-DF2 too, in cells and meshes of their own, and each method has one cutoff for them and the slab. Atoms count as bonded within 1.22 times the sum of their covalent radii plus 0.1 Å, and hollows of different stacking aren't told apart.", "search": "The learned potential PET-MAD began 64 scans, and refined the lowest, which it also tried at 24 other places. Another learned potential climbed from 32 copies of the lowest tops. DFT tried 5 of the lowest paths, and a lower one may exist. Moves between sites and conformers are taken to be faster than the step. One calculator jumped between all these structures, which is the likely cause of any warning on its trajectory's energy.", "known_errors": ["Against 15 barriers of small molecules on Ru, Rh, Ir and NiAl, derived from measurements (three are those of functionals that match molecular beams, one of them RPBE), the mean absolute error was 0.41 eV (46% of the mean size) in rev-vdW-DF2, 0.50 (55%) in r²SCAN+rVV10, 0.35 (39%) in optB88-vdW and 0.16 (18%) in RPBE. On average rev-vdW-DF2 put the 7 from the gas 0.56 eV (77%) too low, the 5 splittings on the surface 0.29 eV (31%) too low and the 3 recombinations 0.28 eV (22%) too high. In rev-vdW-DF2, 29 differences between them of over 0.2 eV (0.87 on average) were 58% off, and 86% had the right sign. So rev-vdW-DF2 missed our pass mark (0.2 eV and 25%, with differences under 50% off and 85% right in sign). RPBE met it. Trends between faces are barely tested. No measured case had a halogen, a precursor or a large ligand, or was on Mo or a silicide.", "In all 26 whole reactions that were checked against tabulated enthalpies (of metal halides, carbonyls and RuO₄), all four methods put the way from the gaseous precursor to the film too far uphill, by a mean 1.6 to 1.9 eV a molecule (47% to 57% of the mean size). Their spread doesn't show this error, and how it's shared among the steps is unknown.", "A random 162 steps were searched again on PET-MAD alone, about three times as hard and from another seed. In rev-vdW-DF2 its top was over 0.1 eV lower (about 14% of a typical barrier) in 24, and that much higher in 11. Only 10 of the lower ones were converged saddles that lead to the products, and those were at most 0.5 eV lower.", "As a test of the program alone, VASP made r²SCAN+rVV10 single points on the same structures for 1099 steps of smaller fragments without spin. Its barriers differed from our DFT code's by a mean 0.004 eV (0.6% of their mean size), and by at most 0.03."], "outcome": "The top is a saddle that was converged on DFT's forces, with a negative curvature along its mode. DFT relaxations from its two sides gave the structures before and after it. Those could stop at 0.05 eV/Å, so either may be a shelf and no true minimum.", "top_above_the_reactants_eV": {"r²SCAN+rVV10": 0.29, "optB88-vdW": 0.23, "RPBE": 0.18}, "top_above_the_free_molecule_eV": {"r²SCAN+rVV10": -0.93, "optB88-vdW": -1.07, "RPBE": 0.42, "signs": "differ, but only by RPBE's"}, "rates": {"about": "By transition-state theory, at kT/h over the highest in free energy of the top and the two sides, with no tunnelling, diffusion or count of equivalent paths. Where two fragments meet, a constant is per site, and is to be multiplied by both coverages. The adsorbate's atoms vibrate harmonically on a rigid slab, with imaginary modes and those under 50 cm⁻¹ raised to that, which understates the entropy of what is loosely bound.", "°C": [200, 300, 400], "forward": {"rev-vdW-DF2_zero_point_change_to_the_top_eV": 0.0, "rev-vdW-DF2_prefactor_over_the_top_at_300_°C_per_s": "3.2e+12", "log10_rate_constant_per_s": {"rev-vdW-DF2": [10.0, 10.4, 10.7], "r²SCAN+rVV10": [9.4, 10.0, 10.4], "optB88-vdW": [10.1, 10.5, 10.8], "RPBE": [10.6, 10.9, 11.2], "range": [1.2, 0.9, 0.8], "range_without_RPBE": [0.7, 0.5, 0.4]}}, "from_the_gas": {"about": "Of an ideal gas that is trapped at every collision, and then either leaves or takes this step, on 15 sites a nm².", "collisions_per_site_and_s_at_10_Pa": [6300.0, 5700.0, 5300.0], "log10_chance_per_collision": {"rev-vdW-DF2": [0.0, 0.0, 0.0], "r²SCAN+rVV10": [0.0, 0.0, 0.0], "optB88-vdW": [0.0, 0.0, 0.0], "RPBE": [-10.8, -9.9, -9.2], "range": [10.8, 9.9, 9.2], "range_without_RPBE": [0.0, 0.0, 0.0]}}}, "in_rev-vdW-DF2": {"apart": {"Al(C2H5)2(MeCp)*": "Al to 2 Al; C to 1 Al (×2)", "(MeCp)*": "C to 1 Al (×2)"}, "along_the_path": {"before": {"eV_against_the_top_on_the_structures_mesh": -0.1, "parting_Al1–C25_Å": 2.09, "bonded": "Al to 2 Al; C to 1 Al"}, "top": {"eV_against_the_top_on_the_structures_mesh": 0.0, "parting_Al1–C25_Å": 2.56, "bonded": "Al to 2 Al; C to 1 Al (×2)"}, "after": {"eV_against_the_top_on_the_structures_mesh": -0.8, "parting_Al1–C25_Å": 5.01, "bonded": "Al to 4 Al and 1 Zr; C to 1 Al (×2)"}}, "at_the_top": {"bonds_to_the_slab_Å": {"Al1–Al(s)": [2.71, 2.83], "C20–Al(s)": [2.52], "C21–Al(s)": [2.24]}, "own_bonds_Å": {"Al1–C2": 2.01, "C2–C5": 1.54, "Al1–C9": 2.02, "C9–C12": 1.53, "C16–C20": 1.5, "C20–C21": 1.46, "C21–C23": 1.43, "C23–C25": 1.4, "C20–C27": 1.41, "C25–C27": 1.44}, "bader_charge_e": -0.71, "bader_charges_e": {"Al1": 1.51, "C2": -0.65, "C5": 0.03, "C9": -0.64, "C12": 0.03, "C16": 0.03, "C20": -0.2, "C21": -0.41, "C23": -0.05, "C25": -0.2, "C27": -0.14}, "work_function_eV": {"clean": 4.21, "with_it": 3.93}, "largest_move_of_a_slab_atom_Å": 0.13, "wavenumbers_cm-1": "73i 44 47 60 66 71 79 85 109 122 125 138 161 163 202 215 223 231 253 273 295 324 491 551 561 584 591 616 625 696 718 806 823 873 890 905 909 932 936 959 964 988 992 1022 1029 1045 1153 1156 1189 1207 1212 1214 1315 1348 1357 1359 1360 1387 1393 1395 1417 1429 1441 1446 1450 1455 1462 2894 2902 2904 2912 2923 2929 2946 2957 2962 2974 2974 2992 3010 3032 3069 3111 3128", "structure_Å": "Al1 0.00 0.00 2.02; C2 -1.72 0.52 2.91; H3 -2.44 -0.28 2.65; H4 -2.15 1.44 2.50; C5 -1.60 0.62 4.44; H6 -1.20 -0.30 4.89; H7 -0.94 1.45 4.75; H8 -2.58 0.81 4.91; C9 1.01 -1.48 2.94; H10 0.43 -1.69 3.85; H11 0.91 -2.38 2.31; C12 2.49 -1.26 3.30; H13 3.09 -0.99 2.41; H14 2.62 -0.46 4.04; H15 2.94 -2.17 3.73; C16 3.92 4.70 2.55; H17 4.88 4.20 2.37; H18 3.87 5.59 1.90; H19 3.90 5.05 3.60; C20 2.75 3.78 2.32; C21 1.37 4.24 2.26; H22 1.10 5.29 2.43; C23 0.54 3.15 2.66; H24 -0.54 3.20 2.78; C25 1.34 2.02 2.83; H26 1.09 1.15 3.46; C27 2.71 2.40 2.61; H28 3.58 1.77 2.81; Al(s) -1.39 0.67 -0.34; Al(s) 1.06 -0.82 -0.34; Al(s) 3.32 2.79 0.08; Al(s) 0.80 4.37 0.10"}}, "notes": ["Al(C2H5)2* has no energy, as it relaxed to Al(C2H5)* + C2H5*.", "Whatever has over nine atoms other than H is in a wider cell than the rest. Each energy is taken against its own cell's clean slab.", "In RPBE the reactant lies above the free molecule at this structure, so that method's rates here mean little.", "No barrier was sought between the gas and its adsorbed state."], "run_times": ["a search for a fragment's poses with the learned potential PET-MAD (168 atoms): 3,199 s on 16 vCPUs (Intel Xeon).", "a search for a step's saddles with the learned potential PET-MAD (168 atoms): 5,131 s on 16 vCPUs (Intel Xeon).", "rev-vdW-DF2 search for a saddle and its ends in our DFT code, with the learned potential PET-MAD choosing the steps, 2 runs (168 atoms): 874 to 2,600 s each on 16 vCPUs (AMD EPYC).", "rev-vdW-DF2 relaxation of a slab in our DFT code (140 atoms): 65 s on 16 vCPUs (AMD EPYC).", "rev-vdW-DF2 single point on a slab in our DFT code, with a search for lower electronic states, 3 runs (140 to 168 atoms): 54 to 376 s each on 16 vCPUs (AMD EPYC).", "r²SCAN+rVV10 single point on a slab in our DFT code, with a search for lower electronic states, 2 runs (140 to 168 atoms): 318 to 601 s each on 16 vCPUs (Intel Xeon).", "optB88-vdW single point on a slab in our DFT code, with a search for lower electronic states, 2 runs (140 to 168 atoms): 68 to 87 s each on 16 vCPUs (AMD EPYC, Intel Xeon).", "RPBE single point on a slab in our DFT code, with a search for lower electronic states, 2 runs (140 to 168 atoms): 33 to 65 s each on 16 vCPUs (AMD EPYC, Intel Xeon).", "searches for saddles and their ends with a learned potential, and not DFT (168 atoms): 28 s on one shared H100.", "rev-vdW-DF2 force constants of an adsorbate by finite differences in our DFT code, 5 runs (168 atoms): 1,156 to 4,627 s each on 16 vCPUs (AMD EPYC, Intel Xeon)."]}